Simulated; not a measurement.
{"formula": "MgPd2Ga8", "space_group": "C2/m", "property": "Bader charges", "method": {"name": "r²SCAN, with Bader's analysis of the density", "program": "our DFT code", "known_error": "In our tests on over 100 crystals, our DFT code's and VASP's mean charges of an element differed by 0.01 e in the median, and by about 0.3 e at most, in perchlorates, where our DFT code's match a calculation with all the electrons."}, "notes": ["A Bader charge is not an oxidation state: in a salt it's usually smaller, and in an alloy it also counts how the atoms share the space.", "Our own script averages the atoms' charges, and gives any maximum of the density on a bond between two like atoms of a non-metal or metalloid to those atoms.", "Electrons between the atoms, as in an electride, count as an atom's unless the density has a maximum there."], "structure": {"cell": {"a": 11.445, "b": 7.066, "c": 5.054, "beta": 101.39}, "sites": [["Mg", "2a", 0, 0, 0], ["Pd", "4i", 0.2204, 0, 0.3082], ["Ga", "4i", 0.2134, 0, 0.8018], ["Ga", "4i", 0.4188, 0, 0.1413], ["Ga", "8j", 0.1031, 0.2881, 0.4086]], "relaxed_in": "r²SCAN", "starting_structure": "a calculated one from the Alexandria database"}, "values": {"mean_charges_e": {"Mg": 1.56, "Pd": -0.95, "Ga": 0.04}, "mean_basin_volumes_Å3": {"Mg": 7.2, "Pd": 21.5, "Ga": 18.8}}, "ground_state": {"method": "r²SCAN", "program": "our DFT code", "energy_above_hull_meV_per_atom": 122, "magnetic_order": "none"}, "run_times": {"this_property": ["Our DFT code, r²SCAN single point with Bader charges (11 atoms, 480 k-points): 12 s on 16 vCPUs (AMD EPYC)."]}}